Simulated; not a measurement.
{"formula": "CdSb", "space_group": "Pbca", "property": "stiffness", "units": {"bulk modulus": "GPa", "isotropic shear modulus": "GPa", "isotropic Young's modulus": "GPa", "elastic constant C₁₁": "GPa", "elastic constant C₁₂": "GPa", "elastic constant C₁₃": "GPa", "elastic constant C₃₃": "GPa", "elastic constant C₄₄": "GPa", "elastic constant C₆₆": "GPa"}, "notes": ["The starting structure is a measured one from the Crystallography Open Database, with 16 atoms in the primitive cell.", "A method without structure_from relaxed the crystal itself. Its time sums all of its runs on this crystal, with any search of magnetic orders. A method with structure_from starts from that ground state, whose runs its time leaves out, and so does one with relaxed_again_from, which then relaxes the crystal by its own method. Runs on elements and free atoms, which many crystals share, are mostly left out too. Machines differ, so like runs' times can differ severalfold. K-points are counted before symmetry."], "calculated": {"the local density approximation": [{"method": "LDA", "program": "our DFT code", "structure_from": "LDA", "calculation": "small strains", "values": {"bulk modulus": 53.0, "isotropic shear modulus": 21.6, "isotropic Young's modulus": 57.1, "isotropic Poisson's ratio": 0.321, "elastic constant C₁₁": 79.1, "elastic constant C₁₂": 40.2, "elastic constant C₁₃": 34.7, "elastic constant C₃₃": 82.8, "elastic constant C₄₄": 14.1, "elastic constant C₆₆": 23.1}, "details": {"elastic constant C₁₁": "with a, b and c as the axes of 6.38, 8.14 and 8.45 Å", "elastic constant C₁₂": "with a, b and c as the axes of 6.38, 8.14 and 8.45 Å", "elastic constant C₁₃": "with a, b and c as the axes of 6.38, 8.14 and 8.45 Å", "elastic constant C₃₃": "with a, b and c as the axes of 6.38, 8.14 and 8.45 Å", "elastic constant C₄₄": "with a, b and c as the axes of 6.38, 8.14 and 8.45 Å", "elastic constant C₆₆": "with a, b and c as the axes of 6.38, 8.14 and 8.45 Å"}, "vCPU_hours": 6.9, "longest_run": "Our DFT code, LDA relaxation in a fixed cell for the elastic constants (16 atoms, 792 k-points, 5 steps): 6.8 min on 16 vCPUs (Intel Xeon)"}], "GGAs": [{"method": "AM05", "program": "VASP 6.6.1", "structure_from": "AM05", "calculation": "small strains", "values": {"bulk modulus": 44.6, "isotropic shear modulus": 19.5, "isotropic Young's modulus": 51.1, "isotropic Poisson's ratio": 0.309, "elastic constant C₁₁": 66.7, "elastic constant C₁₂": 34.0, "elastic constant C₁₃": 28.1, "elastic constant C₃₃": 71.0, "elastic constant C₄₄": 13.4, "elastic constant C₆₆": 21.0}, "details": {"elastic constant C₁₁": "with a, b and c as the axes of 6.46, 8.25 and 8.59 Å", "elastic constant C₁₂": "with a, b and c as the axes of 6.46, 8.25 and 8.59 Å", "elastic constant C₁₃": "with a, b and c as the axes of 6.46, 8.25 and 8.59 Å", "elastic constant C₃₃": "with a, b and c as the axes of 6.46, 8.25 and 8.59 Å", "elastic constant C₄₄": "with a, b and c as the axes of 6.46, 8.25 and 8.59 Å", "elastic constant C₆₆": "with a, b and c as the axes of 6.46, 8.25 and 8.59 Å"}}, {"method": "BLYP", "program": "our DFT code", "structure_from": "BLYP", "calculation": "small strains", "values": {"bulk modulus": 28.5, "isotropic shear modulus": 14.6, "isotropic Young's modulus": 37.4, "isotropic Poisson's ratio": 0.281, "elastic constant C₁₁": 36.1, "elastic constant C₁₂": 21.8, "elastic constant C₁₃": 20.1, "elastic constant C₃₃": 49.8, "elastic constant C₄₄": 13.7, "elastic constant C₆₆": 15.6}, "details": {"elastic constant C₁₁": "with a, b and c as the axes of 6.89, 8.57 and 8.97 Å", "elastic constant C₁₂": "with a, b and c as the axes of 6.89, 8.57 and 8.97 Å", "elastic constant C₁₃": "with a, b and c as the axes of 6.89, 8.57 and 8.97 Å", "elastic constant C₃₃": "with a, b and c as the axes of 6.89, 8.57 and 8.97 Å", "elastic constant C₄₄": "with a, b and c as the axes of 6.89, 8.57 and 8.97 Å", "elastic constant C₆₆": "with a, b and c as the axes of 6.89, 8.57 and 8.97 Å"}, "vCPU_hours": 9.7, "longest_run": "Our DFT code, BLYP relaxation in a fixed cell for the elastic constants (16 atoms, 640 k-points, 6 steps): 8.4 min on 16 vCPUs (Intel Xeon)"}, {"method": "PBE", "program": "our DFT code", "structure_from": "PBE", "calculation": "small strains", "values": {"bulk modulus": 39.1, "isotropic shear modulus": 17.7, "isotropic Young's modulus": 46.1, "isotropic Poisson's ratio": 0.304, "elastic constant C₁₁": 57.2, "elastic constant C₁₂": 30.2, "elastic constant C₁₃": 25.1, "elastic constant C₃₃": 63.2, "elastic constant C₄₄": 13.0, "elastic constant C₆₆": 18.7}, "details": {"elastic constant C₁₁": "with a, b and c as the axes of 6.59, 8.41 and 8.72 Å", "elastic constant C₁₂": "with a, b and c as the axes of 6.59, 8.41 and 8.72 Å", "elastic constant C₁₃": "with a, b and c as the axes of 6.59, 8.41 and 8.72 Å", "elastic constant C₃₃": "with a, b and c as the axes of 6.59, 8.41 and 8.72 Å", "elastic constant C₄₄": "with a, b and c as the axes of 6.59, 8.41 and 8.72 Å", "elastic constant C₆₆": "with a, b and c as the axes of 6.59, 8.41 and 8.72 Å"}, "vCPU_hours": 6.0, "longest_run": "Our DFT code, PBE relaxation in a fixed cell for the elastic constants (16 atoms, 704 k-points, 5 steps): 5.8 min on 16 vCPUs (Intel Xeon)"}, {"method": "PBEsol", "program": "our DFT code", "structure_from": "PBEsol", "calculation": "small strains", "values": {"bulk modulus": 47.7, "isotropic shear modulus": 19.6, "isotropic Young's modulus": 51.7, "isotropic Poisson's ratio": 0.319, "elastic constant C₁₁": 70.8, "elastic constant C₁₂": 36.9, "elastic constant C₁₃": 30.9, "elastic constant C₃₃": 74.3, "elastic constant C₄₄": 13.0, "elastic constant C₆₆": 21.0}, "details": {"elastic constant C₁₁": "with a, b and c as the axes of 6.44, 8.26 and 8.54 Å", "elastic constant C₁₂": "with a, b and c as the axes of 6.44, 8.26 and 8.54 Å", "elastic constant C₁₃": "with a, b and c as the axes of 6.44, 8.26 and 8.54 Å", "elastic constant C₃₃": "with a, b and c as the axes of 6.44, 8.26 and 8.54 Å", "elastic constant C₄₄": "with a, b and c as the axes of 6.44, 8.26 and 8.54 Å", "elastic constant C₆₆": "with a, b and c as the axes of 6.44, 8.26 and 8.54 Å"}, "vCPU_hours": 5.3, "longest_run": "Our DFT code, PBEsol relaxation in a fixed cell for the elastic constants (16 atoms, 704 k-points, 6 steps): 3.9 min on 16 vCPUs (AMD EPYC)"}, {"method": "revPBE", "program": "our DFT code", "structure_from": "revPBE", "calculation": "small strains", "values": {"bulk modulus": 34.8, "isotropic shear modulus": 16.6, "isotropic Young's modulus": 43.0, "isotropic Poisson's ratio": 0.294, "elastic constant C₁₁": 50.1, "elastic constant C₁₂": 26.8, "elastic constant C₁₃": 22.1, "elastic constant C₃₃": 57.6, "elastic constant C₄₄": 13.0, "elastic constant C₆₆": 17.6}, "details": {"elastic constant C₁₁": "with a, b and c as the axes of 6.67, 8.50 and 8.81 Å", "elastic constant C₁₂": "with a, b and c as the axes of 6.67, 8.50 and 8.81 Å", "elastic constant C₁₃": "with a, b and c as the axes of 6.67, 8.50 and 8.81 Å", "elastic constant C₃₃": "with a, b and c as the axes of 6.67, 8.50 and 8.81 Å", "elastic constant C₄₄": "with a, b and c as the axes of 6.67, 8.50 and 8.81 Å", "elastic constant C₆₆": "with a, b and c as the axes of 6.67, 8.50 and 8.81 Å"}, "vCPU_hours": 7.4, "longest_run": "Our DFT code, revPBE relaxation in a fixed cell for the elastic constants (16 atoms, 640 k-points, 5 steps): 6.5 min on 16 vCPUs (Intel Xeon)"}, {"method": "RPBE", "program": "our DFT code", "structure_from": "RPBE", "calculation": "small strains", "values": {"bulk modulus": 33.2, "isotropic shear modulus": 16.2, "isotropic Young's modulus": 41.8, "isotropic Poisson's ratio": 0.291, "elastic constant C₁₁": 47.4, "elastic constant C₁₂": 25.6, "elastic constant C₁₃": 21.1, "elastic constant C₃₃": 55.4, "elastic constant C₄₄": 13.0, "elastic constant C₆₆": 17.1}, "details": {"elastic constant C₁₁": "with a, b and c as the axes of 6.70, 8.53 and 8.85 Å", "elastic constant C₁₂": "with a, b and c as the axes of 6.70, 8.53 and 8.85 Å", "elastic constant C₁₃": "with a, b and c as the axes of 6.70, 8.53 and 8.85 Å", "elastic constant C₃₃": "with a, b and c as the axes of 6.70, 8.53 and 8.85 Å", "elastic constant C₄₄": "with a, b and c as the axes of 6.70, 8.53 and 8.85 Å", "elastic constant C₆₆": "with a, b and c as the axes of 6.70, 8.53 and 8.85 Å"}, "vCPU_hours": 8.0, "longest_run": "Our DFT code, RPBE relaxation in a fixed cell for the elastic constants (16 atoms, 640 k-points, 6 steps): 6.2 min on 16 vCPUs (Intel Xeon)"}], "GGAs with dispersion forces": [{"method": "BEEF-vdW", "program": "VASP 6.6.1", "structure_from": "BEEF-vdW", "calculation": "small strains", "values": {"bulk modulus": 34.4, "isotropic shear modulus": 16.1, "isotropic Young's modulus": 41.8, "isotropic Poisson's ratio": 0.298, "elastic constant C₁₁": 46.3, "elastic constant C₁₂": 26.5, "elastic constant C₁₃": 22.4, "elastic constant C₃₃": 58.1, "elastic constant C₄₄": 12.4, "elastic constant C₆₆": 17.4}, "details": {"elastic constant C₁₁": "with a, b and c as the axes of 6.73, 8.48 and 8.81 Å", "elastic constant C₁₂": "with a, b and c as the axes of 6.73, 8.48 and 8.81 Å", "elastic constant C₁₃": "with a, b and c as the axes of 6.73, 8.48 and 8.81 Å", "elastic constant C₃₃": "with a, b and c as the axes of 6.73, 8.48 and 8.81 Å", "elastic constant C₄₄": "with a, b and c as the axes of 6.73, 8.48 and 8.81 Å", "elastic constant C₆₆": "with a, b and c as the axes of 6.73, 8.48 and 8.81 Å"}}, {"method": "optB86b-vdW", "program": "VASP 6.6.1", "structure_from": "optB86b-vdW", "calculation": "small strains", "values": {"bulk modulus": 43.8, "isotropic shear modulus": 17.9, "isotropic Young's modulus": 47.4, "isotropic Poisson's ratio": 0.32, "elastic constant C₁₁": 62.7, "elastic constant C₁₂": 33.9, "elastic constant C₁₃": 28.8, "elastic constant C₃₃": 68.4, "elastic constant C₄₄": 11.8, "elastic constant C₆₆": 19.3}, "details": {"elastic constant C₁₁": "with a, b and c as the axes of 6.53, 8.32 and 8.60 Å", "elastic constant C₁₂": "with a, b and c as the axes of 6.53, 8.32 and 8.60 Å", "elastic constant C₁₃": "with a, b and c as the axes of 6.53, 8.32 and 8.60 Å", "elastic constant C₃₃": "with a, b and c as the axes of 6.53, 8.32 and 8.60 Å", "elastic constant C₄₄": "with a, b and c as the axes of 6.53, 8.32 and 8.60 Å", "elastic constant C₆₆": "with a, b and c as the axes of 6.53, 8.32 and 8.60 Å"}}, {"method": "optB88-vdW", "program": "VASP 6.6.1", "structure_from": "optB88-vdW", "calculation": "small strains", "values": {"bulk modulus": 41.0, "isotropic shear modulus": 17.5, "isotropic Young's modulus": 45.9, "isotropic Poisson's ratio": 0.313, "elastic constant C₁₁": 57.7, "elastic constant C₁₂": 31.9, "elastic constant C₁₃": 27.1, "elastic constant C₃₃": 65.4, "elastic constant C₄₄": 12.3, "elastic constant C₆₆": 18.7}, "details": {"elastic constant C₁₁": "with a, b and c as the axes of 6.61, 8.37 and 8.67 Å", "elastic constant C₁₂": "with a, b and c as the axes of 6.61, 8.37 and 8.67 Å", "elastic constant C₁₃": "with a, b and c as the axes of 6.61, 8.37 and 8.67 Å", "elastic constant C₃₃": "with a, b and c as the axes of 6.61, 8.37 and 8.67 Å", "elastic constant C₄₄": "with a, b and c as the axes of 6.61, 8.37 and 8.67 Å", "elastic constant C₆₆": "with a, b and c as the axes of 6.61, 8.37 and 8.67 Å"}}, {"method": "PBE+D3", "program": "our DFT code", "structure_from": "PBE+D3", "calculation": "small strains", "values": {"bulk modulus": 46.5, "isotropic shear modulus": 18.3, "isotropic Young's modulus": 48.5, "isotropic Poisson's ratio": 0.326, "elastic constant C₁₁": 67.0, "elastic constant C₁₂": 36.3, "elastic constant C₁₃": 30.2, "elastic constant C₃₃": 71.5, "elastic constant C₄₄": 11.5, "elastic constant C₆₆": 19.8}, "details": {"elastic constant C₁₁": "with a, b and c as the axes of 6.47, 8.29 and 8.54 Å", "elastic constant C₁₂": "with a, b and c as the axes of 6.47, 8.29 and 8.54 Å", "elastic constant C₁₃": "with a, b and c as the axes of 6.47, 8.29 and 8.54 Å", "elastic constant C₃₃": "with a, b and c as the axes of 6.47, 8.29 and 8.54 Å", "elastic constant C₄₄": "with a, b and c as the axes of 6.47, 8.29 and 8.54 Å", "elastic constant C₆₆": "with a, b and c as the axes of 6.47, 8.29 and 8.54 Å"}, "vCPU_hours": 5.1, "longest_run": "Our DFT code, PBE+D3 relaxation in a fixed cell for the elastic constants (16 atoms, 704 k-points, 5 steps): 3.9 min on 16 vCPUs (Intel Xeon)"}, {"method": "rev-vdW-DF2", "program": "VASP 6.6.1", "structure_from": "rev-vdW-DF2", "calculation": "small strains", "values": {"bulk modulus": 42.4, "isotropic shear modulus": 17.8, "isotropic Young's modulus": 46.9, "isotropic Poisson's ratio": 0.315, "elastic constant C₁₁": 60.7, "elastic constant C₁₂": 32.7, "elastic constant C₁₃": 27.7, "elastic constant C₃₃": 67.0, "elastic constant C₄₄": 12.0, "elastic constant C₆₆": 19.2}, "details": {"elastic constant C₁₁": "with a, b and c as the axes of 6.55, 8.34 and 8.62 Å", "elastic constant C₁₂": "with a, b and c as the axes of 6.55, 8.34 and 8.62 Å", "elastic constant C₁₃": "with a, b and c as the axes of 6.55, 8.34 and 8.62 Å", "elastic constant C₃₃": "with a, b and c as the axes of 6.55, 8.34 and 8.62 Å", "elastic constant C₄₄": "with a, b and c as the axes of 6.55, 8.34 and 8.62 Å", "elastic constant C₆₆": "with a, b and c as the axes of 6.55, 8.34 and 8.62 Å"}}, {"method": "revPBE+D3", "program": "our DFT code", "structure_from": "revPBE+D3", "calculation": "small strains", "values": {"bulk modulus": 48.9, "isotropic shear modulus": 17.8, "isotropic Young's modulus": 47.6, "isotropic Poisson's ratio": 0.338, "elastic constant C₁₁": 69.2, "elastic constant C₁₂": 38.6, "elastic constant C₁₃": 31.7, "elastic constant C₃₃": 73.0, "elastic constant C₄₄": 10.0, "elastic constant C₆₆": 19.4}, "details": {"elastic constant C₁₁": "with a, b and c as the axes of 6.42, 8.27 and 8.46 Å", "elastic constant C₁₂": "with a, b and c as the axes of 6.42, 8.27 and 8.46 Å", "elastic constant C₁₃": "with a, b and c as the axes of 6.42, 8.27 and 8.46 Å", "elastic constant C₃₃": "with a, b and c as the axes of 6.42, 8.27 and 8.46 Å", "elastic constant C₄₄": "with a, b and c as the axes of 6.42, 8.27 and 8.46 Å", "elastic constant C₆₆": "with a, b and c as the axes of 6.42, 8.27 and 8.46 Å"}, "vCPU_hours": 6.5, "longest_run": "Our DFT code, revPBE+D3 relaxation in a fixed cell for the elastic constants (16 atoms, 704 k-points, 5 steps): 6.0 min on 16 vCPUs (Intel Xeon)"}, {"method": "rVV10", "program": "VASP 6.6.1", "structure_from": "rVV10", "calculation": "small strains", "values": {"bulk modulus": 39.7, "isotropic shear modulus": 16.6, "isotropic Young's modulus": 43.8, "isotropic Poisson's ratio": 0.316, "elastic constant C₁₁": 55.5, "elastic constant C₁₂": 30.8, "elastic constant C₁₃": 26.8, "elastic constant C₃₃": 63.1, "elastic constant C₄₄": 11.8, "elastic constant C₆₆": 17.7}, "details": {"elastic constant C₁₁": "with a, b and c as the axes of 6.67, 8.45 and 8.74 Å", "elastic constant C₁₂": "with a, b and c as the axes of 6.67, 8.45 and 8.74 Å", "elastic constant C₁₃": "with a, b and c as the axes of 6.67, 8.45 and 8.74 Å", "elastic constant C₃₃": "with a, b and c as the axes of 6.67, 8.45 and 8.74 Å", "elastic constant C₄₄": "with a, b and c as the axes of 6.67, 8.45 and 8.74 Å", "elastic constant C₆₆": "with a, b and c as the axes of 6.67, 8.45 and 8.74 Å"}}, {"method": "vdW-DF-cx", "program": "VASP 6.6.1", "structure_from": "vdW-DF-cx", "calculation": "small strains", "values": {"bulk modulus": 46.2, "isotropic shear modulus": 18.3, "isotropic Young's modulus": 48.5, "isotropic Poisson's ratio": 0.325, "elastic constant C₁₁": 66.4, "elastic constant C₁₂": 36.0, "elastic constant C₁₃": 30.2, "elastic constant C₃₃": 71.5, "elastic constant C₄₄": 11.6, "elastic constant C₆₆": 19.8}, "details": {"elastic constant C₁₁": "with a, b and c as the axes of 6.48, 8.26 and 8.56 Å", "elastic constant C₁₂": "with a, b and c as the axes of 6.48, 8.26 and 8.56 Å", "elastic constant C₁₃": "with a, b and c as the axes of 6.48, 8.26 and 8.56 Å", "elastic constant C₃₃": "with a, b and c as the axes of 6.48, 8.26 and 8.56 Å", "elastic constant C₄₄": "with a, b and c as the axes of 6.48, 8.26 and 8.56 Å", "elastic constant C₆₆": "with a, b and c as the axes of 6.48, 8.26 and 8.56 Å"}}, {"method": "vdW-DF2", "program": "VASP 6.6.1", "structure_from": "vdW-DF2", "calculation": "small strains", "values": {"isotropic shear modulus": 11.3, "isotropic Young's modulus": 29.5, "isotropic Poisson's ratio": 0.307, "elastic constant C₁₁": 25.6, "elastic constant C₁₂": 20.3, "elastic constant C₁₃": 20.8, "elastic constant C₃₃": 45.9, "elastic constant C₄₄": 11.9, "elastic constant C₆₆": 13.4}, "details": {"elastic constant C₁₁": "with a, b and c as the axes of 7.10, 8.62 and 8.97 Å", "elastic constant C₁₂": "with a, b and c as the axes of 7.10, 8.62 and 8.97 Å", "elastic constant C₁₃": "with a, b and c as the axes of 7.10, 8.62 and 8.97 Å", "elastic constant C₃₃": "with a, b and c as the axes of 7.10, 8.62 and 8.97 Å", "elastic constant C₄₄": "with a, b and c as the axes of 7.10, 8.62 and 8.97 Å", "elastic constant C₆₆": "with a, b and c as the axes of 7.10, 8.62 and 8.97 Å"}}, {"method": "vdW-DF2, Hill's mean", "program": "VASP 6.6.1", "structure_from": "vdW-DF2", "calculation": "small strains", "values": {"bulk modulus": 25.5}}, {"method": "vdW-DF2, Reuss's bound, as under hydrostatic pressure", "program": "VASP 6.6.1", "structure_from": "vdW-DF2", "calculation": "small strains", "values": {"bulk modulus": 24.2}}, {"method": "vdW-DF3-opt2", "program": "VASP 6.6.1", "structure_from": "vdW-DF3-opt2", "calculation": "small strains", "values": {"bulk modulus": 43.2, "isotropic shear modulus": 18.0, "isotropic Young's modulus": 47.4, "isotropic Poisson's ratio": 0.317, "elastic constant C₁₁": 61.9, "elastic constant C₁₂": 33.3, "elastic constant C₁₃": 28.4, "elastic constant C₃₃": 68.3, "elastic constant C₄₄": 12.0, "elastic constant C₆₆": 19.3}, "details": {"elastic constant C₁₁": "with a, b and c as the axes of 6.54, 8.32 and 8.61 Å", "elastic constant C₁₂": "with a, b and c as the axes of 6.54, 8.32 and 8.61 Å", "elastic constant C₁₃": "with a, b and c as the axes of 6.54, 8.32 and 8.61 Å", "elastic constant C₃₃": "with a, b and c as the axes of 6.54, 8.32 and 8.61 Å", "elastic constant C₄₄": "with a, b and c as the axes of 6.54, 8.32 and 8.61 Å", "elastic constant C₆₆": "with a, b and c as the axes of 6.54, 8.32 and 8.61 Å"}}], "meta-GGAs": [{"method": "LAK", "program": "VASP 6.6.1", "structure_from": "LAK", "calculation": "small strains", "values": {"bulk modulus": 36.3, "isotropic shear modulus": 18.2, "isotropic Young's modulus": 46.7, "isotropic Poisson's ratio": 0.286, "elastic constant C₁₁": 42.3, "elastic constant C₁₂": 28.5, "elastic constant C₁₃": 26.4, "elastic constant C₃₃": 62.8, "elastic constant C₄₄": 17.3, "elastic constant C₆₆": 20.7}, "details": {"elastic constant C₁₁": "with a, b and c as the axes of 6.78, 8.52 and 8.88 Å", "elastic constant C₁₂": "with a, b and c as the axes of 6.78, 8.52 and 8.88 Å", "elastic constant C₁₃": "with a, b and c as the axes of 6.78, 8.52 and 8.88 Å", "elastic constant C₃₃": "with a, b and c as the axes of 6.78, 8.52 and 8.88 Å", "elastic constant C₄₄": "with a, b and c as the axes of 6.78, 8.52 and 8.88 Å", "elastic constant C₆₆": "with a, b and c as the axes of 6.78, 8.52 and 8.88 Å"}}, {"method": "MS2", "program": "VASP 6.6.1", "structure_from": "MS2", "calculation": "small strains", "values": {"bulk modulus": 47.6, "isotropic shear modulus": 19.9, "isotropic Young's modulus": 52.4, "isotropic Poisson's ratio": 0.317, "elastic constant C₁₁": 72.4, "elastic constant C₁₂": 36.3, "elastic constant C₁₃": 29.8, "elastic constant C₃₃": 74.6, "elastic constant C₄₄": 12.8, "elastic constant C₆₆": 21.6}, "details": {"elastic constant C₁₁": "with a, b and c as the axes of 6.44, 8.25 and 8.58 Å", "elastic constant C₁₂": "with a, b and c as the axes of 6.44, 8.25 and 8.58 Å", "elastic constant C₁₃": "with a, b and c as the axes of 6.44, 8.25 and 8.58 Å", "elastic constant C₃₃": "with a, b and c as the axes of 6.44, 8.25 and 8.58 Å", "elastic constant C₄₄": "with a, b and c as the axes of 6.44, 8.25 and 8.58 Å", "elastic constant C₆₆": "with a, b and c as the axes of 6.44, 8.25 and 8.58 Å"}}, {"method": "OFR2", "program": "VASP 6.6.1", "structure_from": "OFR2", "calculation": "small strains", "values": {"bulk modulus": 47.2, "isotropic shear modulus": 21.2, "isotropic Young's modulus": 55.2, "isotropic Poisson's ratio": 0.305, "elastic constant C₁₁": 71.1, "elastic constant C₁₂": 34.8, "elastic constant C₁₃": 30.7, "elastic constant C₃₃": 75.7, "elastic constant C₄₄": 14.3, "elastic constant C₆₆": 23.3}, "details": {"elastic constant C₁₁": "with a, b and c as the axes of 6.47, 8.23 and 8.56 Å", "elastic constant C₁₂": "with a, b and c as the axes of 6.47, 8.23 and 8.56 Å", "elastic constant C₁₃": "with a, b and c as the axes of 6.47, 8.23 and 8.56 Å", "elastic constant C₃₃": "with a, b and c as the axes of 6.47, 8.23 and 8.56 Å", "elastic constant C₄₄": "with a, b and c as the axes of 6.47, 8.23 and 8.56 Å", "elastic constant C₆₆": "with a, b and c as the axes of 6.47, 8.23 and 8.56 Å"}}, {"method": "r²SCAN", "program": "our DFT code", "structure_from": "r²SCAN", "calculation": "small strains", "values": {"bulk modulus": 46.2, "isotropic shear modulus": 21.6, "isotropic Young's modulus": 56.2, "isotropic Poisson's ratio": 0.297, "elastic constant C₁₁": 68.9, "elastic constant C₁₂": 34.6, "elastic constant C₁₃": 29.9, "elastic constant C₃₃": 74.8, "elastic constant C₄₄": 15.0, "elastic constant C₆₆": 23.4}, "details": {"elastic constant C₁₁": "with a, b and c as the axes of 6.54, 8.32 and 8.64 Å", "elastic constant C₁₂": "with a, b and c as the axes of 6.54, 8.32 and 8.64 Å", "elastic constant C₁₃": "with a, b and c as the axes of 6.54, 8.32 and 8.64 Å", "elastic constant C₃₃": "with a, b and c as the axes of 6.54, 8.32 and 8.64 Å", "elastic constant C₄₄": "with a, b and c as the axes of 6.54, 8.32 and 8.64 Å", "elastic constant C₆₆": "with a, b and c as the axes of 6.54, 8.32 and 8.64 Å"}, "vCPU_hours": 9.4, "longest_run": "Our DFT code, r²SCAN relaxation in a fixed cell for the elastic constants (16 atoms, 704 k-points, 5 steps): 10 min on 16 vCPUs (Intel Xeon)"}, {"method": "r²SCAN", "program": "VASP 6.6.1", "structure_from": "r²SCAN", "calculation": "small strains", "values": {"bulk modulus": 45.9, "isotropic shear modulus": 21.7, "isotropic Young's modulus": 56.1, "isotropic Poisson's ratio": 0.296, "elastic constant C₁₁": 68.2, "elastic constant C₁₂": 34.6, "elastic constant C₁₃": 29.6, "elastic constant C₃₃": 74.3, "elastic constant C₄₄": 15.1, "elastic constant C₆₆": 23.5}, "details": {"elastic constant C₁₁": "with a, b and c as the axes of 6.56, 8.31 and 8.65 Å", "elastic constant C₁₂": "with a, b and c as the axes of 6.56, 8.31 and 8.65 Å", "elastic constant C₁₃": "with a, b and c as the axes of 6.56, 8.31 and 8.65 Å", "elastic constant C₃₃": "with a, b and c as the axes of 6.56, 8.31 and 8.65 Å", "elastic constant C₄₄": "with a, b and c as the axes of 6.56, 8.31 and 8.65 Å", "elastic constant C₆₆": "with a, b and c as the axes of 6.56, 8.31 and 8.65 Å"}}, {"method": "r²SCAN+D3", "program": "our DFT code", "structure_from": "r²SCAN+D3", "calculation": "small strains", "values": {"bulk modulus": 49.2, "isotropic shear modulus": 22.1, "isotropic Young's modulus": 57.8, "isotropic Poisson's ratio": 0.304, "elastic constant C₁₁": 73.6, "elastic constant C₁₂": 36.9, "elastic constant C₁₃": 31.8, "elastic constant C₃₃": 78.5, "elastic constant C₄₄": 14.5, "elastic constant C₆₆": 24.2}, "details": {"elastic constant C₁₁": "with a, b and c as the axes of 6.49, 8.28 and 8.57 Å", "elastic constant C₁₂": "with a, b and c as the axes of 6.49, 8.28 and 8.57 Å", "elastic constant C₁₃": "with a, b and c as the axes of 6.49, 8.28 and 8.57 Å", "elastic constant C₃₃": "with a, b and c as the axes of 6.49, 8.28 and 8.57 Å", "elastic constant C₄₄": "with a, b and c as the axes of 6.49, 8.28 and 8.57 Å", "elastic constant C₆₆": "with a, b and c as the axes of 6.49, 8.28 and 8.57 Å"}, "vCPU_hours": 12, "longest_run": "Our DFT code, r²SCAN+D3 relaxation in a fixed cell for the elastic constants (16 atoms, 704 k-points, 5 steps): 11 min on 16 vCPUs (Intel Xeon)"}, {"method": "r²SCAN+D4", "program": "our DFT code", "structure_from": "r²SCAN+D4", "calculation": "small strains", "values": {"bulk modulus": 48.4, "isotropic shear modulus": 22.0, "isotropic Young's modulus": 57.3, "isotropic Poisson's ratio": 0.303, "elastic constant C₁₁": 72.3, "elastic constant C₁₂": 36.3, "elastic constant C₁₃": 31.3, "elastic constant C₃₃": 77.4, "elastic constant C₄₄": 14.7, "elastic constant C₆₆": 24.0}, "details": {"elastic constant C₁₁": "with a, b and c as the axes of 6.51, 8.29 and 8.59 Å", "elastic constant C₁₂": "with a, b and c as the axes of 6.51, 8.29 and 8.59 Å", "elastic constant C₁₃": "with a, b and c as the axes of 6.51, 8.29 and 8.59 Å", "elastic constant C₃₃": "with a, b and c as the axes of 6.51, 8.29 and 8.59 Å", "elastic constant C₄₄": "with a, b and c as the axes of 6.51, 8.29 and 8.59 Å", "elastic constant C₆₆": "with a, b and c as the axes of 6.51, 8.29 and 8.59 Å"}, "vCPU_hours": 9.7, "longest_run": "Our DFT code, r²SCAN+D4 relaxation in a fixed cell for the elastic constants (16 atoms, 704 k-points, 5 steps): 7.8 min on 16 vCPUs (AMD EPYC)"}, {"method": "r²SCAN+rVV10", "program": "our DFT code", "structure_from": "r²SCAN+rVV10", "calculation": "small strains", "values": {"bulk modulus": 49.5, "isotropic shear modulus": 21.9, "isotropic Young's modulus": 57.2, "isotropic Poisson's ratio": 0.307, "elastic constant C₁₁": 73.7, "elastic constant C₁₂": 37.2, "elastic constant C₁₃": 32.3, "elastic constant C₃₃": 78.4, "elastic constant C₄₄": 14.3, "elastic constant C₆₆": 24.0}, "details": {"elastic constant C₁₁": "with a, b and c as the axes of 6.50, 8.28 and 8.57 Å", "elastic constant C₁₂": "with a, b and c as the axes of 6.50, 8.28 and 8.57 Å", "elastic constant C₁₃": "with a, b and c as the axes of 6.50, 8.28 and 8.57 Å", "elastic constant C₃₃": "with a, b and c as the axes of 6.50, 8.28 and 8.57 Å", "elastic constant C₄₄": "with a, b and c as the axes of 6.50, 8.28 and 8.57 Å", "elastic constant C₆₆": "with a, b and c as the axes of 6.50, 8.28 and 8.57 Å"}, "vCPU_hours": 11, "longest_run": "Our DFT code, r²SCAN+rVV10 relaxation in a fixed cell for the elastic constants (16 atoms, 704 k-points, 6 steps): 11 min on 16 vCPUs (Intel Xeon)"}, {"method": "SCAN", "program": "VASP 6.6.1", "structure_from": "SCAN", "calculation": "small strains", "values": {"bulk modulus": 46.7, "isotropic shear modulus": 20.7, "isotropic Young's modulus": 54.1, "isotropic Poisson's ratio": 0.307, "elastic constant C₁₁": 67.7, "elastic constant C₁₂": 35.9, "elastic constant C₁₃": 29.8, "elastic constant C₃₃": 76.3, "elastic constant C₄₄": 14.4, "elastic constant C₆₆": 21.7}, "details": {"elastic constant C₁₁": "with a, b and c as the axes of 6.50, 8.23 and 8.58 Å", "elastic constant C₁₂": "with a, b and c as the axes of 6.50, 8.23 and 8.58 Å", "elastic constant C₁₃": "with a, b and c as the axes of 6.50, 8.23 and 8.58 Å", "elastic constant C₃₃": "with a, b and c as the axes of 6.50, 8.23 and 8.58 Å", "elastic constant C₄₄": "with a, b and c as the axes of 6.50, 8.23 and 8.58 Å", "elastic constant C₆₆": "with a, b and c as the axes of 6.50, 8.23 and 8.58 Å"}}], "hybrid functionals": [{"method": "B3LYP", "program": "our DFT code", "structure_from": "B3LYP", "calculation": "small strains in a hybrid", "notes": ["Our DFT code strained the relaxed crystal in B3LYP. Its stresses are corrected for a coarse k-mesh by runs of r²SCAN."], "values": {"bulk modulus": 34.9, "isotropic shear modulus": 20.5, "isotropic Young's modulus": 51.4, "isotropic Poisson's ratio": 0.255, "elastic constant C₁₁": 52.7, "elastic constant C₁₂": 25.4, "elastic constant C₁₃": 19.7, "elastic constant C₃₃": 58.9, "elastic constant C₄₄": 17.6, "elastic constant C₆₆": 21.4}, "details": {"elastic constant C₁₁": "with a, b and c as the axes of 6.76, 8.43 and 8.82 Å", "elastic constant C₁₂": "with a, b and c as the axes of 6.76, 8.43 and 8.82 Å", "elastic constant C₁₃": "with a, b and c as the axes of 6.76, 8.43 and 8.82 Å", "elastic constant C₃₃": "with a, b and c as the axes of 6.76, 8.43 and 8.82 Å", "elastic constant C₄₄": "with a, b and c as the axes of 6.76, 8.43 and 8.82 Å", "elastic constant C₆₆": "with a, b and c as the axes of 6.76, 8.43 and 8.82 Å"}, "vCPU_hours": 18, "longest_run": "Our DFT code, B3LYP relaxation in a fixed cell for the elastic constants (16 atoms, 8 k-points, 7 steps): 14 min on 16 vCPUs (Intel Xeon)"}, {"method": "HSE06", "program": "our DFT code", "structure_from": "HSE06", "calculation": "small strains in HSE06", "notes": ["Our DFT code strained the relaxed crystal in HSE06. Its stresses are corrected for a coarse k-mesh by runs of r²SCAN."], "values": {"bulk modulus": 44.9, "isotropic shear modulus": 22.5, "isotropic Young's modulus": 57.8, "isotropic Poisson's ratio": 0.285, "elastic constant C₁₁": 69.2, "elastic constant C₁₂": 32.9, "elastic constant C₁₃": 26.3, "elastic constant C₃₃": 73.2, "elastic constant C₄₄": 16.5, "elastic constant C₆₆": 24.3}, "details": {"elastic constant C₁₁": "with a, b and c as the axes of 6.52, 8.34 and 8.65 Å", "elastic constant C₁₂": "with a, b and c as the axes of 6.52, 8.34 and 8.65 Å", "elastic constant C₁₃": "with a, b and c as the axes of 6.52, 8.34 and 8.65 Å", "elastic constant C₃₃": "with a, b and c as the axes of 6.52, 8.34 and 8.65 Å", "elastic constant C₄₄": "with a, b and c as the axes of 6.52, 8.34 and 8.65 Å", "elastic constant C₆₆": "with a, b and c as the axes of 6.52, 8.34 and 8.65 Å"}, "vCPU_hours": 16, "longest_run": "Our DFT code, HSE06 relaxation in a fixed cell for the elastic constants (16 atoms, 8 k-points, 7 steps): 10 min on 16 vCPUs (Intel Xeon)"}, {"method": "HSE06+D3", "program": "our DFT code", "structure_from": "HSE06+D3", "calculation": "small strains in HSE06", "notes": ["Our DFT code strained the relaxed crystal in HSE06+D3. Its stresses are corrected for a coarse k-mesh by runs of r²SCAN+rVV10."], "values": {"bulk modulus": 54.4, "isotropic shear modulus": 23.7, "isotropic Young's modulus": 62.1, "isotropic Poisson's ratio": 0.31, "elastic constant C₁₁": 82.9, "elastic constant C₁₂": 40.1, "elastic constant C₁₃": 32.9, "elastic constant C₃₃": 84.9, "elastic constant C₄₄": 15.2, "elastic constant C₆₆": 26.4}, "details": {"elastic constant C₁₁": "with a, b and c as the axes of 6.37, 8.20 and 8.46 Å", "elastic constant C₁₂": "with a, b and c as the axes of 6.37, 8.20 and 8.46 Å", "elastic constant C₁₃": "with a, b and c as the axes of 6.37, 8.20 and 8.46 Å", "elastic constant C₃₃": "with a, b and c as the axes of 6.37, 8.20 and 8.46 Å", "elastic constant C₄₄": "with a, b and c as the axes of 6.37, 8.20 and 8.46 Å", "elastic constant C₆₆": "with a, b and c as the axes of 6.37, 8.20 and 8.46 Å"}, "vCPU_hours": 17, "longest_run": "Our DFT code, HSE06+D3 relaxation in a fixed cell for the elastic constants (16 atoms, 8 k-points, 7 steps): 12 min on 16 vCPUs (AMD EPYC)"}, {"method": "HSEsol", "program": "our DFT code", "structure_from": "HSEsol", "calculation": "small strains in a hybrid", "notes": ["Our DFT code strained the relaxed crystal in HSEsol. Its stresses are corrected for a coarse k-mesh by runs of r²SCAN."], "values": {"bulk modulus": 50.8, "isotropic shear modulus": 24.3, "isotropic Young's modulus": 62.9, "isotropic Poisson's ratio": 0.294, "elastic constant C₁₁": 79.7, "elastic constant C₁₂": 36.8, "elastic constant C₁₃": 30.3, "elastic constant C₃₃": 81.5, "elastic constant C₄₄": 17.0, "elastic constant C₆₆": 26.2}, "details": {"elastic constant C₁₁": "with a, b and c as the axes of 6.42, 8.23 and 8.55 Å", "elastic constant C₁₂": "with a, b and c as the axes of 6.42, 8.23 and 8.55 Å", "elastic constant C₁₃": "with a, b and c as the axes of 6.42, 8.23 and 8.55 Å", "elastic constant C₃₃": "with a, b and c as the axes of 6.42, 8.23 and 8.55 Å", "elastic constant C₄₄": "with a, b and c as the axes of 6.42, 8.23 and 8.55 Å", "elastic constant C₆₆": "with a, b and c as the axes of 6.42, 8.23 and 8.55 Å"}, "vCPU_hours": 12, "longest_run": "Our DFT code, HSEsol relaxation in a fixed cell for the elastic constants (16 atoms, 8 k-points, 7 steps): 8.9 min on 16 vCPUs (Intel Xeon)"}, {"method": "PBE0", "program": "our DFT code", "structure_from": "PBE0", "calculation": "small strains in a hybrid", "notes": ["Our DFT code strained the relaxed crystal in PBE0. Its stresses are corrected for a coarse k-mesh by runs of r²SCAN."], "values": {"bulk modulus": 46.2, "isotropic shear modulus": 23.1, "isotropic Young's modulus": 59.5, "isotropic Poisson's ratio": 0.285, "elastic constant C₁₁": 71.5, "elastic constant C₁₂": 33.7, "elastic constant C₁₃": 27.1, "elastic constant C₃₃": 75.2, "elastic constant C₄₄": 17.0, "elastic constant C₆₆": 25.1}, "details": {"elastic constant C₁₁": "with a, b and c as the axes of 6.51, 8.32 and 8.65 Å", "elastic constant C₁₂": "with a, b and c as the axes of 6.51, 8.32 and 8.65 Å", "elastic constant C₁₃": "with a, b and c as the axes of 6.51, 8.32 and 8.65 Å", "elastic constant C₃₃": "with a, b and c as the axes of 6.51, 8.32 and 8.65 Å", "elastic constant C₄₄": "with a, b and c as the axes of 6.51, 8.32 and 8.65 Å", "elastic constant C₆₆": "with a, b and c as the axes of 6.51, 8.32 and 8.65 Å"}, "vCPU_hours": 14, "longest_run": "Our DFT code, PBE0 relaxation in a fixed cell for the elastic constants (16 atoms, 8 k-points, 7 steps): 9.4 min on 16 vCPUs (AMD EPYC)"}, {"method": "r²SCAN0", "program": "our DFT code", "structure_from": "r²SCAN0", "calculation": "small strains in a hybrid", "notes": ["Our DFT code strained the relaxed crystal in r²SCAN0. Its stresses are corrected for a coarse k-mesh by runs of r²SCAN."], "values": {"bulk modulus": 50.2, "isotropic shear modulus": 25.4, "isotropic Young's modulus": 65.2, "isotropic Poisson's ratio": 0.283, "elastic constant C₁₁": 79.2, "elastic constant C₁₂": 36.4, "elastic constant C₁₃": 30.2, "elastic constant C₃₃": 81.7, "elastic constant C₄₄": 18.1, "elastic constant C₆₆": 27.8}, "details": {"elastic constant C₁₁": "with a, b and c as the axes of 6.49, 8.29 and 8.60 Å", "elastic constant C₁₂": "with a, b and c as the axes of 6.49, 8.29 and 8.60 Å", "elastic constant C₁₃": "with a, b and c as the axes of 6.49, 8.29 and 8.60 Å", "elastic constant C₃₃": "with a, b and c as the axes of 6.49, 8.29 and 8.60 Å", "elastic constant C₄₄": "with a, b and c as the axes of 6.49, 8.29 and 8.60 Å", "elastic constant C₆₆": "with a, b and c as the axes of 6.49, 8.29 and 8.60 Å"}, "vCPU_hours": 18, "longest_run": "Our DFT code, r²SCAN0 relaxation in a fixed cell for the elastic constants (16 atoms, 8 k-points, 7 steps): 14 min on 16 vCPUs (Intel Xeon)"}, {"method": "r²SCANh", "program": "our DFT code", "structure_from": "r²SCANh", "calculation": "small strains in a hybrid", "notes": ["Our DFT code strained the relaxed crystal in r²SCANh. Its stresses are corrected for a coarse k-mesh by runs of r²SCAN."], "values": {"bulk modulus": 47.4, "isotropic shear modulus": 23.5, "isotropic Young's modulus": 60.5, "isotropic Poisson's ratio": 0.287, "elastic constant C₁₁": 73.1, "elastic constant C₁₂": 34.5, "elastic constant C₁₃": 28.9, "elastic constant C₃₃": 77.0, "elastic constant C₄₄": 16.6, "elastic constant C₆₆": 25.6}, "details": {"elastic constant C₁₁": "with a, b and c as the axes of 6.53, 8.31 and 8.62 Å", "elastic constant C₁₂": "with a, b and c as the axes of 6.53, 8.31 and 8.62 Å", "elastic constant C₁₃": "with a, b and c as the axes of 6.53, 8.31 and 8.62 Å", "elastic constant C₃₃": "with a, b and c as the axes of 6.53, 8.31 and 8.62 Å", "elastic constant C₄₄": "with a, b and c as the axes of 6.53, 8.31 and 8.62 Å", "elastic constant C₆₆": "with a, b and c as the axes of 6.53, 8.31 and 8.62 Å"}, "vCPU_hours": 16, "longest_run": "Our DFT code, r²SCANh relaxation in a fixed cell for the elastic constants (16 atoms, 8 k-points, 7 steps): 10 min on 16 vCPUs (Intel Xeon)"}]}}